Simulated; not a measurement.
{"formula": "SiO2", "space_group": "Cmcm", "property": "relaxed structure and formation energy", "method": {"name": "r²SCAN", "program": "dft", "known_error": "On oxides and halides in our tests, it missed measured formation enthalpies by 0.07 eV per atom and volumes by 1% on average. Its competing phases and elements may have used any of our builds. Put on one zero, their energies agreed within 0.13 meV per atom in nine of ten, but about one magnetic run in fifty ended in another state."}, "notes": ["The hull is built from a list of measured and predicted phases of these elements, in the same method. Most of those were relaxed by a learned potential and then loosely by DFT, which in a few left the potential's cell as it was.", "A label such as O1 counts that element's sites, in the structure's order.", "A crystal with this formula and space group has been made, but this one began from another, predicted structure, and needn't have the same arrangement of atoms.", "The formation energy is relative to diamond Si and O₂ molecules.", "The gap in r²SCAN is typically 20 to 30% too narrow, by our tests."], "structure": {"cell": {"a": 9.61, "b": 10.325, "c": 8.999}, "sites": [["Si", "16h", 0.1638, 0.1352, 0.0755], ["O", "8d", 0.25, 0.25, 0], ["O", "8e", 0.2084, 0, 0], ["O", "8f", 0, 0.161, 0.0504], ["O", "8g", 0.1991, 0.1294, 0.25]], "relaxed_in": "r²SCAN", "before_relaxation": {"source": "a calculated one from the Open Quantum Materials Database", "space_group": "Cmcm", "cell": {"a": 9.256, "b": 10.431, "c": 8.956}, "sites": [["Si", "16h", 0.1714, 0.1301, 0.0748], ["O", "8d", 0.25, 0.25, 0], ["O", "8e", 0.233, 0, 0], ["O", "8f", 0, 0.1436, 0.0454], ["O", "8g", 0.2086, 0.127, 0.25]]}}, "values": {"formation_energy_eV_per_atom": -3.0, "energy_above_hull_meV_per_atom": 21, "cohesive_energy_eV_per_atom": 6.45, "band_gap_eV": 6.18, "gap_is_direct": true, "least_direct_gap_eV": 6.18, "density_g_per_cm3": 1.79, "volume_Å3_per_atom": 18.6, "magnetic_order": "none", "dimensions_of_bonding": 3, "is_polar": false, "nearest_neighbours_Å": {"Si–O": 1.6}, "neighbours": {"Si": "4 O (1 at 1.60 and 3 at 1.61 Å) [SiO₄ tetrahedron]", "O1": "2 Si at 1.60 Å (180° apart)", "O2": "2 Si at 1.61 Å (149° apart)", "O3": "2 Si at 1.61 Å (155° apart)", "O4": "2 Si at 1.61 Å (155° apart)"}, "shortest_distances_of_other_pairs_Å": {"Si–Si": 3.1}, "lowest_mixture_of_other_formulas": [{"formula": "Si6O13", "space_group": "C2/m", "share_of_atoms": 0.745, "formation_energy_eV_per_atom": -2.693, "structure_is_from": "the Materials Project"}, {"formula": "Si5O8", "space_group": "P1", "share_of_atoms": 0.255, "formation_energy_eV_per_atom": -2.453, "structure_is_from": "the Materials Project"}], "energy_above_that_mixture_meV_per_atom": -369}, "measured": ["Measured on SiO2 (phase not stated): band gap 9.0 eV (300 K).", "Measured on SiO2 (α-quartz, P3121): band gap 8.9 eV.", "Measured on SiO2 (phase not stated): cohesive energy 1861.3 kJ/mol (atomization enthalpy from thermochemical formation enthalpies).", "Measured on SiO2 (phase not stated): cohesive energy 6.43 eV per atom (heats of formation).", "Measured on SiO2 (phase not stated): cohesive energy 1864.9 kJ/mol (298 K).", "Measured on SiO2 (amorphous, fused quartz): density 2200 kg/m³, or 2.2 g/cm³ (298 K).", "Measured on SiO2 (α-tridymite): density 2.27 g/cm³ (298 K).", "Measured on SiO2 (amorphous): density 2.27 g/cm³ (300 K).", "Measured on SiO2 (α-quartz, P3121): formation enthalpy -911 kJ/mol (298 K).", "Measured on SiO2 (alpha quartz, P3121): formation enthalpy -910.94 kJ/mol.", "Measured on SiO2 (quartz, P3121): formation enthalpy -217.5 kcal/mol, or -3.144 eV/atom (298 K).", "Measured on SiO2 (P42/mnm): optical gap 8.75 eV (single crystal, 290 K, optical absorption threshold).", "Measured on SiO2 (P3221): volume 12.58 Å³/atom (298 K, diffraction).", "Measured on SiO2 (P3221): volume 12.57 Å³/atom (diffraction)."], "notes_on_the_results": {"notes": ["DFT reaches this structure both by itself and after a learned potential has taken the relaxation's first steps. No distortion of lower symmetry was looked for, except any that an order of spins or orbitals brings, so the crystal may be unstable against one.", "Through its 4 O, Si shares corners with 4 Si (Si–O–Si 149 to 180°).", "The crystal lies 21 meV per atom above another structure of this formula, a measured one (COD 9005017) in space group P3_221. That structure has a formation energy of −3.021 eV per atom and 12.6 Å³ per atom, and is listed with 9 atoms in its primitive cell. On its own mesh of k-points, that structure's gap is 6.6 eV in r²SCAN.", "No moments survive from a start with parallel spins.", "The band gap is direct, at Γ."]}, "run_times": {"relaxation_and_ground_state": ["The learned potential PET-MAD, first guess at the structure, which DFT may not use (24 atoms): 9 s on 4 vCPUs (AMD EPYC).", "r²SCAN single point, 2 runs (24 atoms, 32 k-points, spin-polarised): 26 to 27 s each on 4 vCPUs (Intel Xeon).", "r²SCAN single point (24 atoms, 96 k-points): 16 s on 16 vCPUs (Intel Xeon).", "r²SCAN relaxation (24 atoms, 32 k-points, 8 steps): 13 s on 16 vCPUs (Intel Xeon).", "r²SCAN relaxation (24 atoms, 16 k-points, 7 steps): 21 s on 4 vCPUs (Intel Xeon).", "r²SCAN single point with band energies (24 atoms, 32 k-points, bands at 32 k-points): 11 s on 16 vCPUs (Intel Xeon).", "r²SCAN single point with band energies (24 atoms, 32 k-points, bands at 4 k-points): 16 s on 4 vCPUs (Intel Xeon).", "Together these used 17 vCPU-minutes."]}}